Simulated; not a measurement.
{"formula": "LiRh4In3", "space_group": "I4/mmm", "property": "Bader charges", "method": {"name": "r²SCAN, with Bader's analysis of the density", "program": "our DFT code", "known_error": "In our tests on over 100 crystals, our DFT code's and VASP's mean charges of an element differed by 0.01 e in the median, and by about 0.3 e at most, in perchlorates, where our DFT code's match a calculation with all the electrons."}, "notes": ["Sites are numbered by element in the order of the structure's list, and are given only where an element's atoms differ by 0.05 e or more.", "A Bader charge is not an oxidation state: in a salt it's usually smaller, and in an alloy it also counts how the atoms share the space.", "Our own script averages the atoms' charges, and gives any maximum of the density on a bond between two like atoms of a non-metal or metalloid to those atoms.", "Electrons between the atoms, as in an electride, count as an atom's unless the density has a maximum there."], "values": {"mean_charges_e": {"Li": 0.86, "Rh": -0.7, "In": 0.64}, "charges_of_unlike_sites_e": {"In1": 0.57, "In2": 0.68}, "mean_basin_volumes_Å3": {"Li": 3.2, "Rh": 19.2, "In": 15.0}}, "structure": {"cell": {"a": 4.465, "c": 12.524}, "sites": [["Li", "2a", 0, 0, 0], ["Rh", "8g", 0, 0.5, 0.1235], ["In", "2b", 0, 0, 0.5], ["In", "4e", 0, 0, 0.2447]], "relaxed_in": "r²SCAN", "starting_structure": "a calculated one from the Alexandria database"}, "ground_state": {"method": "r²SCAN", "program": "our DFT code", "energy_above_hull_meV_per_atom": 1, "magnetic_order": "none"}, "run_times": {"this_property": ["Our DFT code, r²SCAN single point with Bader charges (8 atoms, 800 k-points): 29 s on 4 vCPUs (Intel Xeon)."]}}